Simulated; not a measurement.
{"formula": "NdScO3", "space_group": "Pnma", "property": "the gap in a hybrid made for molecules, with unscreened exchange at long range", "method": {"name": "a long-range corrected hybrid, starting from the crystal as relaxed in r²SCAN", "program": "dft", "settings": {"hybrid": "CAM-B3LYP"}, "run_in": "CAM-B3LYP", "as_run": ["The DFT code calculated the crystal as relaxed in r²SCAN, with no atom moved, in CAM-B3LYP, which has 19% exact exchange at short range and 65% at long range, with parameters fitted to molecules."], "in_general": "CAM-B3LYP (Yanai et al., 2004) and LC-ωPBE (Vydrov and Scuseria, 2006) lack a crystal's screening. Spin–orbit coupling and zero-point motion are left out. Allowing for those, in our tests CAM-B3LYP's gaps were 1 to 3 eV too wide in semiconductors and main-group oxides, and LC-ωPBE's 4 to 5, reaching 5 and 7 with partly filled d shells. CAM-B3LYP was within about 1 eV in alkali halides and alkaline-earth fluorides. The DFT code gives the levels and the moments. Our own scripts find the band edges, taking levels between the k-mesh's points from a like hybrid of shorter range.", "caveats": ["The 4f electrons of Nd are held in the core, so these bands lack their levels, some of which may really lie inside a gap.", "Our PAW files hold the 4f electrons of Nd in the core, as those of a trivalent ion, so its 4f moments and levels are left out unless a method treats that shell by name."]}, "notes": ["The DFT code calculated the crystal as relaxed in r²SCAN, with no atom moved, in CAM-B3LYP, which has 19% exact exchange at short range and 65% at long range, with parameters fitted to molecules.", "The 4f electrons of Nd are held in the core, so these bands lack their levels, some of which may really lie inside a gap."], "values": {"band_gap_by_CAM-B3LYP_in_eV": 9.37}, "structure": {"cell": {"a": 5.8, "b": 8.02, "c": 5.579}, "sites": [["Nd", "4c", 0.0562, 0.25, 0.4844], ["Sc", "4a", 0, 0, 0], ["O", "4c", 0.4602, 0.25, 0.6081], ["O", "8d", 0.2002, 0.5572, 0.6991]], "relaxed_in": "r²SCAN", "starting_structure": "a measured one from the Crystallography Open Database"}, "notes_on_the_results": {"notes": ["Band gap (CAM-B3LYP): 9.37 eV, direct, at Γ. r²SCAN's own gap is 4.92 eV, and direct."]}, "run_times": {"this_calculation": ["CAM-B3LYP single point (20 atoms, 24 k-points): 26 s on 16 vCPUs (AMD EPYC).", "The DFT code, double-range-separated hybrid single point with band energies (20 atoms, 24 k-points, bands at 6 k-points): 2.5 min on 16 vCPUs (Intel Xeon).", "Together these used 47 vCPU-minutes."]}}